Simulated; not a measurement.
{"formula": "Sc3BrCl7", "space_group": "Cm", "property": "relaxed structure and formation energy", "method": {"name": "r²SCAN+rVV10", "program": "dft", "known_error": "On layered crystals in our tests, it missed measured formation enthalpies by 0.08 eV per atom and volumes by 1.9% on average. Its competing phases and elements may have used any of our builds. Put on one zero, their energies agreed within 0.13 meV per atom in nine of ten, but about one magnetic run in fifty ended in another state."}, "notes": ["A learned potential took the relaxation's first steps, and DFT finished it. No distortion of lower symmetry was looked for, except any that an order of spins or orbitals brings, so the crystal may be unstable against one.", "The hull is built from a list of measured and predicted phases of these elements, in the same method. Most of those were relaxed by a learned potential and then loosely by DFT, which in a few left the potential's cell as it was.", "In our tests the cohesive energies of 22 transition metals missed by 0.4 eV per atom on average, and a compound carries its elements' errors in proportion.", "The states at the Fermi level are averaged over about 0.1 eV.", "A label such as Sc1 counts that element's sites, in the structure's order.", "The formation energy is relative to hcp Sc (ferromagnetic in r²SCAN+rVV10, unlike the real metal; the moments lower that metal by about 40 meV per Sc atom), solid Br₂ and Cl₂ molecules.", "Our list of phases has no other structure of this formula, so none was compared.", "Without a U, r²SCAN+rVV10 can turn an insulating oxide or halide with moments into a metal.", "r²SCAN+rVV10 can give a metal moments that are too large, or that the real one lacks, and can choose the wrong order."], "caution": "Some of these results are doubtful; see the notes after them.", "structure": {"cell": {"a": 12.696, "b": 7.35, "c": 8.586, "beta": 136.11}, "sites": [["Sc", "2a", 0, 0, 0], ["Sc", "4b", 0.2494, 0.2488, 1.0023], ["Br", "2a", 0.6957, 0, 0.7205], ["Cl", "2a", 0.2141, 0, 0.7712], ["Cl", "2a", 0.2884, 0, 0.2531], ["Cl", "2a", 0.7858, 0, 0.2329], ["Cl", "4b", 0.0261, 0.2394, 0.2323], ["Cl", "4b", 0.4722, 0.2594, 0.7678]], "relaxed_in": "r²SCAN+rVV10", "before_relaxation": {"source": "a calculated one from the Alexandria database", "space_group": "Cm", "cell": {"a": 12.949, "b": 7.464, "c": 9.099, "beta": 133.01}, "sites": [["Sc", "2a", 0, 0, 0], ["Sc", "4b", 0.2482, 0.2487, 0.9994], ["Br", "2a", 0.7105, 0, 0.745], ["Cl", "2a", 0.2234, 0, 0.7919], ["Cl", "2a", 0.2737, 0, 0.2253], ["Cl", "2a", 0.7738, 0, 0.2058], ["Cl", "4b", 0.0097, 0.2367, 0.2057], ["Cl", "4b", 0.4872, 0.2629, 0.7926]]}}, "values": {"formation_energy_eV_per_atom": -2.361, "energy_above_hull_meV_per_atom": 21, "cohesive_energy_eV_per_atom": 4.48, "band_gap_eV": 0.0, "states_at_fermi_level_per_eV_per_atom": 0.42, "unenhanced_sommerfeld_coefficient_mJ_per_K2_per_mol_of_atoms": 0.99, "density_g_per_cm3": 2.77, "volume_Å3_per_atom": 25.25, "magnetic_order": "ferromagnetic", "kind_of_order_is_decided_in_this_method": false, "net_moment_μB_per_formula_unit": 1.0, "dimensions_of_bonding": 2, "is_polar": true, "nearest_neighbours_Å": {"Sc–Cl": 2.49, "Sc–Br": 2.71}, "neighbours": {"Sc1 and Sc2": "5 Cl at 2.49 to 2.59 Å and 1 Br at 2.71 Å [ScCl₅Br octahedron]", "Br": "3 Sc at 2.71 Å", "Cl1, Cl3, Cl4 and Cl5": "2 Sc at 2.49 to 2.50 Å (94 to 95° apart)", "Cl2": "3 Sc (1 at 2.58 and 2 at 2.59 Å)"}, "shortest_distances_of_other_pairs_Å": {"Sc–Sc": 3.64}, "lowest_mixture_of_other_formulas": [{"formula": "ScCl3", "space_group": "R-3", "share_of_atoms": 0.606, "formation_energy_eV_per_atom": -2.51, "structure_is_from": "the Materials Project"}, {"formula": "ScCl2", "space_group": "R3m", "share_of_atoms": 0.273, "formation_energy_eV_per_atom": -2.289, "structure_is_from": "Alexandria"}, {"formula": "ScBr3", "space_group": "R-3", "share_of_atoms": 0.121, "formation_energy_eV_per_atom": -1.954, "structure_is_by_analogy": true}], "energy_above_that_mixture_meV_per_atom": 21}, "notes_on_the_results": {"notes": ["Through its 1 Br and 5 Cl, each Sc shares edges with 4 Sc.", "The strongest bonds, judged by their lengths, form layers, and the shortest contact between those is Br–Cl at 3.59 Å.", "The magnetic order is undecided, since the lowest states are too close to rank with confidence.", "Its Fermi level lies about 0.2 eV above a gap of about 3.5 eV, with 1 electron between them for every 11 atoms."]}, "run_times": {"relaxation_and_ground_state": ["The learned potential PET-MAD, first guess at the structure, which DFT may not use (11 atoms): 15 s on 4 vCPUs (AMD EPYC).", "r²SCAN+rVV10 single point, 2 runs (11 atoms): 14 s (100 k-points, light settings) and 18 s (32 k-points, spin-polarised) on 4 vCPUs (Intel Xeon).", "r²SCAN+rVV10 single point, 17 runs (spin-polarised, light settings): from 6 s (11 atoms, 96 k-points) to 30 s (22 atoms, 48 k-points) on 16 vCPUs, summing to 3.9 min.", "r²SCAN+rVV10 relaxation, 4 runs (spin-polarised): from 39 s (11 atoms, 135 k-points, 6 steps) to 84 s (11 atoms, 7×7×7 k-mesh, 6 steps) on 16 vCPUs (Intel Xeon), summing to 4.2 min.", "r²SCAN+rVV10 single point with band energies, 2 runs (11 atoms, 360 k-points, spin-polarised): 34 s (bands at 36 k-points) and 37 s (bands at 227 k-points) on 16 vCPUs.", "Together these used 2.5 vCPU-hours."]}}